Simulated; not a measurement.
{"formula": "Sr3Au3Ga8", "space_group": "C2/m", "property": "Mössbauer parameters", "of": {"nucleus": "197Au"}, "method": {"name": "r²SCAN", "program": "dft", "known_error": "Those of linear gold(I) were 11 to 38% too small, and those of square-planar gold(III) up to 1.9 mm/s off, most of all where the measured one is near zero."}, "notes": ["Spin–orbit coupling is left out, which can move the gradients at and beside Au. In our tests it moved some heavy elements' by next to nothing, and Bi's in Bi₂Se₃ by over half.", "The line was fitted to shifts from −1.47 to +2.45 mm/s, so one outside that range may be further off."], "values": {"sites": {"Au1": {"isomer_shift_mm_per_s": null, "quadrupole_splitting_mm_per_s": -0.56, "Vzz_1e21_V_per_m2": -5.15, "asymmetry": 0.36, "Vzz_axis": "at 56° to its shortest bond (to Ga)"}, "Au2": {"isomer_shift_mm_per_s": null, "quadrupole_splitting_mm_per_s": 1.31, "Vzz_1e21_V_per_m2": 12.0, "asymmetry": 0.39, "Vzz_axis": "towards a neighbouring Ga"}}}, "structure": {"cell": {"a": 16.354, "b": 4.497, "c": 9.762, "beta": 125.86}, "sites": [["Sr", "2a", 0, 0, 0], ["Sr", "4i", 0.2987, 0, 0.2971], ["Au", "2c", 0, 0, 0.5], ["Au", "4i", 0.3475, 0, 0.9883], ["Ga", "4i", 0.1454, 0, 0.8666], ["Ga", "4i", 0.1443, 0, 0.426], ["Ga", "4i", 0.339, 0, 0.7053], ["Ga", "4i", 0.4979, 0, 0.6902]], "relaxed_in": "r²SCAN", "starting_structure": "a calculated one from the Alexandria database"}, "ground_state": {"method": "r²SCAN", "program": "dft", "energy_above_hull_meV_per_atom": 94, "magnetic_order": "none"}, "notes_on_the_results": {"notes": ["The parameters are for atoms at rest. Velocities are for the γ ray of 77.3 keV. The splitting has the sign of eQVzz, for the ground level's tabulated quadrupole moment Q of +547 mb (Stone, IAEA, INDC(NDS)-0833, 2021). A site's number counts its element's sites in the structure's order.", "At Au1 the isomer shift comes out as +2.54 mm/s.", "At Au2 the isomer shift comes out as +4.29 mm/s.", "By Löwdin's projections in the DFT code, Au1's d orbitals hold 9.55 electrons, and dxy + dx²−y² − (dxz + dyz)/2 − dz² is −0.02, with z along the axis of Vzz; Au2's d orbitals hold 9.55 electrons, and dxy + dx²−y² − (dxz + dyz)/2 − dz² is −0.03, with z along the axis of Vzz. These counts move charge from anions to cations, so they compare only between sites with like neighbours, and to about 0.03 electron. A positive imbalance makes Vzz more positive, but uneven p orbitals, which aren't counted, often outweigh it.", "The isomer shift is against a source in Pt, from the density at the nucleus by a straight line that is fitted to the measured shifts of 12 sites. It misses those by nearly a fifth of their range, so the shift isn't given as a value."]}, "run_times": {"this_property": ["r²SCAN single point with electric field gradients (14 atoms, 675 k-points): 41 s on 16 vCPUs (Intel Xeon).", "r²SCAN single point with electric field gradients on a coarser k-mesh as a check (14 atoms, 324 k-points): 2.5 min on 4 vCPUs (Intel Xeon).", "r²SCAN single point (14 atoms, 324 k-points): 25 s on 16 vCPUs (AMD EPYC).", "Together these used 28 vCPU-minutes."]}}